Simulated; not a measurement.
{"formula": "NaHg2GaCl4", "space_group": "P1", "property": "band gap", "method": {"name": "HSE06, without phonons or spin–orbit coupling, but for the values that name the coupling", "program": "dft", "known_error": "In our tests on 150 semiconductors to which it gave 1 to 4 eV, HSE06 missed the measured gap by 0.3 eV on average, and was up to about 1 eV too narrow in ionic ones."}, "notes": ["HSE06's band edges were sought on its k-mesh, at points where the ground state's bands lie at or near their edges, and where its own levels pointed to a narrower gap. So a place that symmetry doesn't fix is usually taken from those bands, and is only rough.", "The change that spin–orbit coupling makes to the gap is from HSE06 made self-consistent with it.", "In our tests on 16 gaps under 4 eV, HSE06 with the coupling was 0.2 eV narrower than measured on average, and it can be 1 eV narrower in an ionic crystal.", "Coordinates of k are in the reciprocal axes of the conventional cell."], "values": {"band_gap_eV": 2.86, "gap_type": "indirect", "valence_top_at": "near k = (0.01, 0.08, −0.19)", "conduction_bottom_at": "near k = (0.25, 0.62, 0.07)", "least_direct_gap_eV": 3.15, "least_direct_gap_at": "zone-boundary point k = (0, 0, 0.5)", "band_gap_with_spin_orbit_eV": 2.74, "least_direct_gap_with_spin_orbit_eV": 3.04}, "structure": {"cell": {"a": 6.21, "b": 6.556, "c": 6.572, "alpha": 69.78, "beta": 79.59, "gamma": 62.24}, "sites": [["Na", "1a", 0, 0, 0], ["Hg", "1a", 0.617, 0.4826, 0.715], ["Hg", "1a", 1.0063, 0.6944, 0.7173], ["Ga", "1a", 0.3124, 0.2135, 0.3537], ["Cl", "1a", 0.3469, 0.089, 0.7071], ["Cl", "1a", 0.3368, 0.5572, 0.2354], ["Cl", "1a", 0.607, 0.9367, 0.2238], ["Cl", "1a", 0.9669, 0.2632, 0.263]], "relaxed_in": "r²SCAN+rVV10", "starting_structure": "a calculated one from the Alexandria database"}, "ground_state": {"method": "r²SCAN+rVV10", "program": "dft", "energy_above_hull_meV_per_atom": 102, "band_gap_eV": 2.68, "band_gap_with_spin_orbit_eV": 2.54, "magnetic_order": "none"}, "run_times": {"this_property": ["HSE06 single point with band energies, 2 runs (8 atoms, bands at 4 k-points): 21 s (48 k-points) and 28 s (3×3×3 k-mesh) on 16 vCPUs (Intel Xeon).", "HSE06+SOC single point with band energies (8 atoms, 3×3×3 k-mesh, bands at 4 k-points): 2.4 min on 16 vCPUs (Intel Xeon).", "Together these used 51 vCPU-minutes."]}}